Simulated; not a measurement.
{"material": "amorphous SiO₂/largely crystalline HfO₂ with an oxide layer of 50% Nb and 50% W", "family": "dipole layers between amorphous silica and largely crystalline hafnia", "design": {"dopant": "W", "codopant": "Nb", "share": 50}, "added_cations_1e14_per_cm2": {"Nb": 3.63, "W": 3.63}, "method": "Learned potentials made this structure. NEP89 quenched the two films, and PET-MAD relaxed them, and then, with every mass set to 25 u, melted the middle of the stack at 5000 K, held it at 3200 K for 4.5 ps, cooled it to 1400 K in 9 ps and then to 100 K, and relaxed it. r²SCAN at 500 eV (PAW, Γ point, dipole correction) then relaxed it for up to 12 steps, towards 0.12 eV/Å. Atoms tagged 0 stayed where the potentials put them, and those tagged 2 moved as one body. The undoped stacks' and crystalline oxides' values were calculated beforehand in the DFT code, with the same PAW files. A threshold shift is the vacuum step of a blank, which is the same stack with a layer of HfO₂, less this stack's.", "check_against_measurements": "This method missed its check: for six elements, differences between mean shifts were 0.32 V off, where 0.25 was allowed and predicting no change gives 0.44. That supports a large change's direction, and not its size. The other quantities are unchecked. No measured shift was compared for Nb. No measured shift was compared for W.", "limits": "There is no silicon channel, gate metal or fixed charge, and the layer was put at the interface by hand. The potentials have no explicit long-range electrostatics. PET-MAD's energies favour large dipoles more than r²SCAN's do, so it probably exaggerates differences between layers. The slab's free faces can set its gap. The melt's height is fixed by an assumed volume for each oxide, which the added thickness mostly repeats.", "note": "This is one small glass. Its step scatters from glass to glass by 0.6 to 1.2 V, depending on the layer, so only the mean of many is a prediction. A state's shares are as the DFT code divides it among the atoms, and another division would give other shares.", "zero_of_the_shifts": "The blank only adds HfO₂ to HfO₂, which should shift nothing, yet its vacuum step lies 0.26 ± 0.05 V from that of the stack with no layer, for an unknown cause. So the zero of these shifts is unsure by about that much, and those from the blank were mostly more negative than the measured ones. This layer's mean shift is negative from the blank and positive from the stack with no layer, so the calculation doesn't show which way it moves a threshold.", "threshold_shift_of_all_cells_V": {"mean": -0.251, "standard_error": 0.067, "cells": 125, "mean_from_the_stack_with_no_layer": 0.015}, "r2SCAN": {"vacuum_step_hafnia_less_silica_eV": -0.817, "slab_gap_eV": 3.426, "highest_filled_state_shares": {"O": 0.95, "Si": 0.0, "Hf": 0.04, "W": 0.0, "Nb": 0.0}, "lowest_empty_state_shares": {"O": 0.32, "Si": 0.0, "Hf": 0.03, "W": 0.29, "Nb": 0.36}, "threshold_shift_V": -0.873, "largest_force_left_eV_per_angstrom": 0.087, "dopants": {"Nb": {"effective_coordination_number": 5.23, "oxygen_bond_angstrom": 1.952, "share_of_its_oxygens_on_Si": 0.0, "share_of_its_oxygens_on_Hf": 0.74}, "W": {"effective_coordination_number": 4.48, "oxygen_bond_angstrom": 1.823, "share_of_its_oxygens_on_Si": 0.18, "share_of_its_oxygens_on_Hf": 0.47}}, "Si_O_Si_bridges": 45, "oxygens_on_one_Si": 6, "O_O_bonds": 0}, "structure_from_the_learned_potentials": {"cell_angstrom": [10.5, 10.5, 30.0], "elements": "O O O O O O O O O Si O O Si Si O Si Si Si O O O O O O O Si O O O O O Si O O O O O O O O O O Si Si Si O Si O O O Si O O O Si Si O O Si Si Si O Si O Si Si O O Si O Si Si O Hf O O O O O O O Hf Hf O O O Hf Hf O Hf O O O Hf Hf O Hf O O O Hf O O O O O O Hf O O O O Hf O O Hf O Hf Hf O O O O Hf O Hf O O O O O Hf O Hf Hf O Hf Hf O Hf O Hf O O O O O O O O O O W W O O O O O O O Nb O O Nb Nb W O Nb O O O O W", "tags": "100100010010101110101101110110001101111000110010000000101110111110110000222121121221112121122211111112121211212221111122122112111222221221222122111111111111111111111111111111", "positions_angstrom": [[2.608, 2.573, 10.17], [7.977, 2.748, 6.759], [0.426, 9.484, 7.341], [7.375, 8.816, 14.517], [2.584, 2.646, 5.632], [4.185, 0.449, 6.093], [9.515, 9.741, 5.155], [1.719, 5.652, 9.819], [2.039, 4.202, 7.658], [7.746, 1.691, 7.955], [1.001, 7.948, 10.78], [6.371, 1.012, 7.498], [2.61, 1.167, 9.345], [0.568, 9.525, 5.715], [5.97, 4.234, 13.137], [5.312, 5.09, 9.595], [1.039, 4.861, 11.019], [9.56, 9.828, 8.129], [6.439, 10.302, 10.161], [1.297, 8.131, 5.218], [8.485, 5.871, 10.148], [4.073, 0.554, 9.572], [8.597, 4.931, 5.518], [8.646, 8.339, 12.046], [7.526, 2.134, 9.5], [2.615, 2.75, 11.808], [0.085, 3.268, 6.13], [1.597, 1.657, 12.431], [5.546, 6.302, 10.663], [8.351, 9.051, 7.374], [9.152, 0.88, 7.959], [5.559, 10.349, 6.751], [4.009, 2.549, 12.553], [10.34, 3.86, 10.506], [2.138, 6.81, 7.393], [0.315, 2.096, 17.567], [9.522, 9.378, 9.679], [6.398, 1.944, 11.857], [2.09, 4.245, 12.052], [9.245, 4.48, 8.102], [2.243, 1.184, 7.784], [7.773, 6.522, 7.469], [9.247, 4.893, 11.187], [4.747, 7.4, 11.546], [9.147, 3.828, 6.593], [1.614, 5.299, 5.335], [5.395, 3.188, 12.036], [8.038, 7.598, 5.132], [1.598, 0.23, 5.382], [6.657, 4.666, 8.728], [1.607, 3.85, 6.14], [4.051, 5.562, 8.651], [10.165, 6.702, 6.498], [6.602, 9.758, 5.611], [7.187, 1.126, 10.731], [1.216, 6.734, 6.058], [10.186, 0.49, 19.561], [8.32, 4.112, 12.206], [5.05, 9.77, 9.54], [2.69, 1.112, 6.214], [7.522, 4.421, 13.593], [3.207, 6.918, 12.074], [9.238, 9.595, 11.265], [4.468, 8.608, 10.488], [1.428, 0.209, 11.784], [8.066, 5.465, 8.649], [5.042, 3.831, 10.583], [8.489, 0.522, 11.432], [8.619, 6.443, 6.096], [5.19, 9.317, 7.983], [2.451, 5.576, 8.406], [8.099, 9.102, 5.762], [5.59, 3.991, 23.051], [4.121, 7.492, 24.438], [2.825, 2.244, 24.813], [6.556, 0.239, 16.54], [5.267, 9.241, 24.864], [6.991, 5.754, 21.259], [1.769, 3.842, 19.351], [8.12, 3.993, 22.861], [2.511, 9.648, 12.453], [6.707, 5.741, 23.342], [1.456, 2.244, 23.338], [4.479, 9.888, 17.665], [4.75, 1.958, 17.697], [9.582, 5.753, 20.947], [1.458, 9.243, 23.336], [0.692, 5.718, 19.448], [0.018, 2.241, 24.865], [8.229, 0.406, 20.669], [4.582, 7.498, 19.147], [2.826, 9.246, 24.811], [2.824, 5.747, 24.812], [4.12, 0.491, 24.441], [8.388, 4.088, 20.772], [1.763, 7.633, 19.449], [3.185, 3.995, 20.777], [1.677, 2.2, 21.215], [1.756, 5.68, 21.153], [9.378, 8.139, 15.842], [3.16, 0.526, 20.829], [2.87, 7.493, 22.854], [2.266, 0.93, 19.015], [5.265, 5.74, 24.863], [4.339, 9.462, 20.585], [8.075, 5.744, 24.817], [4.53, 4.042, 19.332], [5.434, 8.259, 14.871], [0.34, 3.994, 23.052], [4.325, 2.122, 20.807], [0.341, 7.494, 23.05], [0.019, 9.243, 24.864], [9.371, 7.493, 24.444], [9.874, 7.417, 19.147], [7.042, 2.277, 21.175], [3.301, 7.64, 20.72], [8.226, 9.466, 18.382], [6.004, 9.03, 18.997], [4.119, 3.99, 24.442], [8.121, 0.493, 22.859], [7.028, 9.172, 21.099], [8.077, 2.245, 24.818], [8.122, 7.492, 22.859], [8.88, 7.64, 13.921], [9.482, 2.304, 20.951], [6.708, 2.243, 23.343], [1.704, 9.402, 21.124], [4.606, 9.983, 14.896], [7.085, 7.263, 19.215], [2.87, 0.493, 22.855], [5.592, 0.493, 23.051], [9.373, 0.491, 24.442], [0.342, 0.493, 23.047], [1.456, 5.744, 23.338], [8.36, 7.399, 20.739], [5.267, 2.242, 24.868], [6.708, 9.242, 23.341], [5.871, 2.485, 19.367], [5.594, 7.492, 23.05], [9.37, 3.992, 24.445], [8.076, 9.245, 24.816], [5.665, 5.759, 19.487], [2.868, 3.993, 22.857], [0.018, 5.743, 24.866], [5.671, 1.975, 15.275], [6.418, 8.273, 16.817], [2.724, 0.923, 16.031], [7.934, 3.286, 14.694], [5.089, 5.515, 17.406], [0.075, 9.951, 12.178], [0.544, 7.634, 13.641], [2.032, 5.827, 17.677], [7.434, 1.883, 15.874], [3.497, 5.689, 16.606], [6.576, 0.545, 19.409], [7.048, 4.16, 19.3], [10.462, 5.769, 11.893], [8.774, 0.608, 15.751], [7.473, 2.534, 17.47], [3.836, 7.099, 15.468], [9.526, 9.13, 20.988], [8.067, 9.272, 16.54], [1.548, 0.253, 10.17], [7.932, 5.903, 14.067], [0.378, 2.42, 19.634], [1.44, 0.684, 17.386], [4.598, 0.679, 16.411], [4.259, 5.83, 21.02], [0.338, 9.012, 19.569], [5.449, 7.766, 12.919], [9.859, 4.02, 19.205], [0.717, 9.502, 17.63], [3.256, 4.298, 15.644], [1.705, 7.974, 12.318]]}, "structure_after_r2SCAN": {"cell_angstrom": [10.5, 10.5, 30.0], "elements": "O O O O O O O O O Si O O Si Si O Si Si Si O O O O O O O Si O O O O O Si O O O O O O O O O O Si Si Si O Si O O O Si O O O Si Si O O Si Si Si O Si O Si Si O O Si O Si Si O Hf O O O O O O O Hf Hf O O O Hf Hf O Hf O O O Hf Hf O Hf O O O Hf O O O O O O Hf O O O O Hf O O Hf O Hf Hf O O O O Hf O Hf O O O O O Hf O Hf Hf O Hf Hf O Hf O Hf O O O O O O O O O O W W O O O O O O O Nb O O Nb Nb W O Nb O O O O W", "tags": "100100010010101110101101110110001101111000110010000000101110111110110000222121121221112121122211111112121211212221111122122112111222221221222122111111111111111111111111111111", "positions_angstrom": [[2.634, 2.629, 10.155], [7.977, 2.748, 6.759], [0.426, 9.484, 7.341], [7.687, 8.977, 14.298], [2.584, 2.646, 5.632], [4.185, 0.449, 6.093], [9.515, 9.741, 5.155], [1.709, 5.75, 9.807], [2.039, 4.202, 7.658], [7.746, 1.691, 7.955], [1.283, 8.017, 10.984], [6.371, 1.012, 7.498], [2.632, 1.21, 9.35], [0.568, 9.525, 5.715], [6.013, 4.294, 13.132], [5.326, 5.12, 9.581], [1.035, 4.975, 11.024], [9.56, 9.828, 8.129], [6.449, 10.31, 10.138], [1.297, 8.131, 5.218], [8.517, 5.946, 10.102], [4.111, 0.618, 9.533], [8.597, 4.931, 5.518], [8.825, 8.303, 11.952], [7.527, 2.142, 9.495], [2.62, 2.849, 11.792], [0.085, 3.268, 6.13], [1.574, 1.785, 12.42], [5.668, 6.385, 10.542], [8.351, 9.051, 7.374], [9.152, 0.88, 7.959], [5.559, 10.349, 6.751], [3.999, 2.635, 12.564], [10.379, 3.948, 10.473], [2.138, 6.81, 7.393], [0.46, 2.464, 17.108], [9.618, 9.412, 9.679], [6.366, 1.966, 11.832], [2.114, 4.356, 12.021], [9.245, 4.48, 8.102], [2.243, 1.184, 7.784], [7.773, 6.522, 7.469], [9.251, 4.948, 11.132], [4.934, 7.465, 11.482], [9.147, 3.828, 6.593], [1.614, 5.299, 5.335], [5.405, 3.237, 12.058], [8.038, 7.598, 5.132], [1.598, 0.23, 5.382], [6.657, 4.666, 8.728], [1.607, 3.85, 6.14], [4.051, 5.562, 8.651], [10.165, 6.702, 6.498], [6.602, 9.758, 5.611], [7.175, 1.139, 10.729], [1.216, 6.734, 6.058], [10.304, 0.847, 19.105], [8.27, 4.138, 12.059], [5.05, 9.812, 9.525], [2.69, 1.112, 6.214], [7.583, 4.501, 13.488], [3.491, 6.921, 12.15], [9.31, 9.646, 11.259], [4.453, 8.658, 10.476], [1.446, 0.303, 11.833], [8.066, 5.465, 8.649], [5.041, 3.918, 10.624], [8.466, 0.518, 11.431], [8.619, 6.443, 6.096], [5.19, 9.317, 7.983], [2.451, 5.576, 8.406], [8.099, 9.102, 5.762], [5.725, 4.343, 22.586], [4.256, 7.844, 23.973], [2.96, 2.596, 24.348], [6.767, 0.415, 16.243], [5.402, 9.593, 24.399], [7.117, 6.081, 20.798], [1.877, 4.203, 18.9], [8.255, 4.345, 22.396], [2.565, 9.829, 12.586], [6.842, 6.093, 22.876], [1.591, 2.596, 22.873], [4.607, 10.168, 17.209], [4.918, 2.241, 17.268], [9.71, 6.094, 20.488], [1.592, 9.595, 22.871], [0.796, 6.072, 18.985], [0.153, 2.593, 24.4], [8.35, 0.731, 20.181], [4.66, 7.825, 18.693], [2.961, 9.598, 24.346], [2.959, 6.099, 24.347], [4.255, 0.843, 23.976], [8.498, 4.438, 20.293], [1.865, 7.986, 18.972], [3.304, 4.331, 20.31], [1.801, 2.537, 20.74], [1.894, 6.063, 20.676], [9.533, 8.134, 15.746], [3.272, 0.87, 20.361], [3.005, 7.845, 22.388], [2.373, 1.252, 18.528], [5.4, 6.092, 24.398], [4.44, 9.792, 20.137], [8.21, 6.096, 24.352], [4.638, 4.368, 18.855], [5.678, 8.558, 14.636], [0.475, 4.346, 22.586], [4.434, 2.46, 20.354], [0.476, 7.846, 22.586], [0.154, 9.595, 24.399], [9.506, 7.845, 23.978], [9.984, 7.77, 18.706], [7.177, 2.649, 20.703], [3.384, 7.95, 20.258], [8.38, 9.821, 18.134], [6.068, 9.372, 18.626], [4.254, 4.342, 23.976], [8.256, 0.845, 22.394], [7.15, 9.51, 20.675], [8.212, 2.597, 24.353], [8.257, 7.844, 22.394], [9.097, 7.63, 13.81], [9.614, 2.659, 20.49], [6.843, 2.595, 22.878], [1.82, 9.754, 20.658], [4.889, 10.286, 14.457], [7.17, 7.604, 18.817], [3.005, 0.845, 22.39], [5.727, 0.845, 22.586], [9.508, 0.843, 23.977], [0.477, 0.845, 22.582], [1.59, 6.096, 22.872], [8.484, 7.746, 20.291], [5.402, 2.594, 24.403], [6.843, 9.594, 22.876], [5.993, 2.824, 18.931], [5.729, 7.844, 22.585], [9.505, 4.344, 23.98], [8.211, 9.597, 24.351], [5.764, 6.095, 19.023], [3.003, 4.345, 22.392], [0.152, 6.095, 24.401], [5.969, 2.164, 14.962], [6.603, 8.487, 16.533], [2.906, 1.228, 15.6], [8.173, 3.414, 14.541], [5.13, 5.885, 16.916], [0.081, 10.088, 12.205], [0.812, 7.624, 13.676], [2.092, 6.182, 17.182], [7.727, 1.974, 15.676], [3.551, 6.1, 16.109], [6.618, 0.862, 19.028], [7.158, 4.521, 18.808], [10.414, 5.834, 11.907], [9.071, 0.715, 15.528], [7.76, 2.644, 17.271], [3.876, 7.579, 15.034], [9.659, 9.484, 20.559], [8.301, 9.41, 16.305], [1.622, 0.286, 10.222], [8.01, 5.985, 13.931], [0.492, 2.772, 19.169], [1.539, 1.019, 16.901], [4.762, 0.974, 15.973], [4.382, 6.154, 20.56], [0.448, 9.369, 19.128], [5.78, 7.905, 12.74], [9.97, 4.369, 18.728], [0.793, 9.846, 17.189], [3.322, 4.774, 15.052], [2.059, 8.048, 12.48]]}, "run_times": ["melt and quench of 2 cells with the learned potential PET-MAD, 64 runs (174 atoms): 2,181 to 5,642 s each on 4 vCPUs (AMD EPYC, Intel Xeon).", "r²SCAN relaxation, 128 runs (174 atoms): 111 to 949 s each on 16 vCPUs (AMD EPYC, Intel Xeon).", "HSE06 single point, 4 runs (174 atoms): 442 to 530 s each on 16 vCPUs (AMD EPYC)."]}